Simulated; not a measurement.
{"material": "amorphous SiO₂/largely crystalline HfO₂ with an oxide layer of 75% Sm and 25% Rb", "family": "dipole layers between amorphous silica and largely crystalline hafnia", "design": {"dopant": "Rb", "codopant": "Sm", "share": 75}, "added_cations_1e14_per_cm2": {"Rb": 1.81, "Sm": 5.44}, "method": "Learned potentials made this structure. NEP89 quenched the two films, and PET-MAD relaxed them, and then, with every mass set to 25 u, melted the middle of the stack at 5000 K, held it at 3200 K for 4.5 ps, cooled it to 1400 K in 9 ps and then to 100 K, and relaxed it. r²SCAN in our DFT code at 500 eV (PAW, Γ point, dipole correction) then relaxed it for up to 12 steps, towards 0.12 eV/Å. Atoms tagged 0 stayed where the potentials put them, and those tagged 2 moved as one body. The undoped stacks' and crystalline oxides' values were calculated beforehand in our DFT code, with the same PAW files. A threshold shift is the vacuum step of a blank, which is the same stack with a layer of HfO₂, less this stack's. The learned potential is poor for open 4f shells, so it melted Y in place of Sm, and only the DFT relaxation tells the two apart. There Sm is trivalent, with its 4f electrons held in the core, so their levels are left out of the gap.", "check_against_measurements": "This method missed its check: for six elements, differences between mean shifts were 0.32 V off, where 0.25 was allowed and predicting no change gives 0.44. That supports a large change's direction, and not its size. The other quantities are unchecked. No measured shift was compared for Rb. No measured shift was compared for Sm.", "limits": "There is no silicon channel, gate metal or fixed charge, and the layer was put at the interface by hand. The potentials have no explicit long-range electrostatics. PET-MAD's energies favour large dipoles more than r²SCAN's do, so it probably exaggerates differences between layers. The slab's free faces can set its gap. The melt's height is fixed by an assumed volume for each oxide, which the added thickness mostly repeats.", "note": "This is one small glass. Its step scatters from glass to glass by 0.6 to 1.2 V, depending on the layer, so only the mean of many is a prediction. A state's shares are as our DFT code divides it among the atoms, and another division would give other shares.", "caution": "Some of these results are doubtful; see the notes after them.", "zero_of_the_shifts": "The blank only adds HfO₂ to HfO₂, which should shift nothing, yet its vacuum step lies 0.26 ± 0.05 V from that of the stack with no layer, for an unknown cause. So the zero of these shifts is unsure by about that much, and those from the blank were mostly more negative than the measured ones.", "threshold_shift_of_all_cells_V": {"mean": -0.799, "standard_error": 0.088, "cells": 126, "mean_from_the_stack_with_no_layer": -0.53}, "r2SCAN": {"vacuum_step_hafnia_less_silica_eV": -0.936, "slab_gap_eV": 3.884, "highest_filled_state_shares": {"O": 0.94, "Si": 0.0, "Hf": 0.05, "Sm": 0.0, "Rb": 0.0}, "lowest_empty_state_shares": {"O": 0.5, "Si": 0.01, "Hf": 0.25, "Sm": 0.15, "Rb": 0.08}, "threshold_shift_V": -0.355, "largest_force_left_eV_per_angstrom": 0.088, "dopants": {"Rb": {"effective_coordination_number": 4.93, "oxygen_bond_angstrom": 2.962, "share_of_its_oxygens_on_Si": 0.5, "share_of_its_oxygens_on_Hf": 0.4}, "Sm": {"effective_coordination_number": 5.16, "oxygen_bond_angstrom": 2.306, "share_of_its_oxygens_on_Si": 0.33, "share_of_its_oxygens_on_Hf": 0.62}}, "Si_O_Si_bridges": 46, "oxygens_on_one_Si": 5, "O_O_bonds": 0}, "structure_from_the_learned_potentials": {"cell_angstrom": [10.5, 10.5, 29.0], "elements": "O Si O Si O O O Si Si Si Si O O O O O O O Si O O O O O O O O Si Si O O O Si Si Si Si O O O O O Si O Si Si O O Si O O O Si Si Si O O Si O O O O O O O O O O Si Si O O Si O O O Hf Hf O O O O Hf Hf O O Hf O O O Hf Hf O Hf O O O O O O Hf Hf Hf O Hf Hf O O O O O O O O O Hf Hf Hf O O O O Hf Hf O O O Hf O O Hf O Hf Hf O Hf O O O O Hf O O O O O Sm Sm O O Sm O O Sm O O O Rb Sm O O Rb Sm", "tags": "000111001000100001110011001000101100001100001110000111111100111110111110122111221122221221111121112222111211111111122221222222111121212122122222111111111111111111", "positions_angstrom": [[5.39, 8.342, 5.702], [2.246, 3.444, 5.785], [2.34, 6.485, 7.769], [2.127, 6.292, 11.409], [8.924, 5.503, 10.377], [7.006, 7.917, 12.042], [1.194, 2.421, 5.068], [0.856, 8.887, 6.284], [7.48, 5.008, 9.886], [4.861, 2.137, 6.4], [2.404, 6.354, 6.14], [0.125, 1.775, 7.393], [9.539, 9.9, 10.406], [1.341, 10.381, 5.846], [5.27, 7.155, 8.017], [6.27, 3.005, 6.412], [5.158, 4.375, 8.26], [4.17, 3.147, 10.442], [1.711, 0.939, 10.971], [4.471, 7.286, 12.177], [3.773, 2.955, 5.493], [7.704, 4.504, 8.296], [8.608, 10.352, 13.044], [4.214, 3.374, 13.264], [3.962, 6.274, 5.772], [1.108, 8.76, 7.881], [2.441, 7.306, 10.134], [6.443, 4.4, 7.265], [5.823, 9.786, 6.315], [7.312, 9.922, 5.726], [7.139, 10.279, 10.437], [1.628, 7.661, 5.545], [4.248, 5.047, 13.129], [7.019, 2.246, 10.883], [0.986, 2.712, 8.373], [5.941, 8.342, 8.873], [6.418, 5.698, 6.273], [5.719, 9.681, 7.944], [2.097, 9.943, 10.664], [1.765, 7.343, 12.556], [4.353, 1.982, 7.951], [0.433, 1.247, 5.889], [5.031, 0.62, 5.842], [8.786, 10.09, 6.279], [9.336, 0.416, 11.734], [5.228, 8.699, 10.275], [3.213, 5.183, 11.878], [1.553, 7.498, 8.783], [9.752, 8.802, 6.016], [9.444, 0.815, 5.427], [1.853, 4.984, 5.45], [4.291, 2.428, 11.912], [10.407, 5.314, 9.793], [5.904, 6.696, 11.806], [0.377, 0.998, 11.957], [3.011, 1.42, 11.969], [6.281, 9.29, 11.429], [6.38, 2.148, 9.39], [0.121, 3.906, 9.02], [8.699, 10.322, 7.894], [7.587, 8.249, 9.038], [6.34, 6.114, 10.316], [5.831, 1.869, 11.948], [0.147, 6.701, 9.007], [1.563, 1.89, 9.657], [2.088, 3.343, 7.384], [0.883, 5.308, 11.075], [8.317, 9.694, 9.356], [4.975, 2.939, 9.063], [7.17, 3.857, 10.976], [8.518, 1.765, 11.221], [5.295, 6.881, 6.415], [9.073, 4.131, 19.212], [7.936, 0.584, 23.928], [7.608, 9.334, 22.115], [5.051, 5.901, 19.82], [3.726, 9.564, 15.974], [1.003, 7.56, 20.274], [10.377, 0.589, 23.877], [5.079, 9.341, 21.919], [0.107, 5.884, 15.051], [2.393, 4.092, 18.65], [1.246, 4.084, 22.404], [2.685, 4.083, 23.93], [5.126, 7.589, 23.877], [9.082, 5.834, 23.504], [8.447, 4.01, 16.477], [7.936, 4.084, 23.932], [2.359, 2.334, 22.116], [10.14, 2.394, 19.801], [7.333, 0.42, 18.125], [3.747, 0.594, 19.984], [7.013, 4.108, 17.773], [6.285, 0.598, 20.28], [2.686, 0.583, 23.93], [0.892, 2.388, 18.302], [5.857, 5.402, 12.849], [0.933, 0.632, 20.269], [7.608, 2.336, 22.116], [3.83, 5.834, 23.505], [3.831, 9.333, 23.503], [6.496, 4.086, 22.405], [0.85, 5.831, 18.268], [10.042, 5.908, 19.827], [10.152, 9.272, 19.802], [2.358, 9.334, 22.115], [3.792, 4.079, 20.099], [6.17, 7.589, 20.371], [9.057, 0.548, 19.246], [0.963, 4.07, 20.281], [5.436, 9.917, 12.618], [6.292, 4.089, 20.133], [6.363, 2.195, 18.193], [5.479, 4.107, 16.406], [4.983, 2.323, 19.833], [1.245, 0.584, 22.404], [9.082, 2.335, 23.505], [10.377, 4.09, 23.874], [10.331, 2.341, 21.92], [9.089, 7.61, 19.462], [7.937, 7.584, 23.929], [1.246, 7.584, 22.402], [9.081, 9.334, 23.504], [2.686, 7.583, 23.928], [10.33, 9.344, 21.918], [10.329, 5.843, 21.918], [4.983, 9.311, 19.8], [6.178, 9.396, 18.226], [0.965, 9.325, 18.312], [2.325, 7.619, 18.544], [2.358, 5.833, 22.115], [2.29, 0.617, 18.55], [6.495, 7.584, 22.404], [3.509, 9.392, 18.147], [6.495, 0.584, 22.403], [3.72, 7.63, 19.958], [7.608, 5.834, 22.118], [10.377, 7.589, 23.874], [3.541, 5.816, 18.274], [3.831, 2.333, 23.506], [5.081, 2.34, 21.921], [5.126, 4.088, 23.876], [5.127, 0.586, 23.876], [5.079, 5.843, 21.92], [5.378, 8.37, 15.516], [6.679, 9.976, 14.626], [0.039, 4.537, 16.591], [3.701, 5.669, 14.503], [2.846, 7.572, 16.527], [4.82, 6.308, 16.401], [2.212, 3.945, 16.564], [2.525, 0.707, 16.516], [3.917, 2.563, 16.011], [6.242, 5.942, 18.127], [7.916, 0.168, 16.287], [3.583, 2.393, 18.245], [0.059, 0.301, 15.151], [1.853, 6.965, 14.672], [2.593, 9.186, 14.369], [4.969, 0.606, 15.389], [8.554, 4.659, 13.467], [3.275, 9.093, 12.249]]}, "structure_after_r2SCAN": {"cell_angstrom": [10.5, 10.5, 29.0], "elements": "O Si O Si O O O Si Si Si Si O O O O O O O Si O O O O O O O O Si Si O O O Si Si Si Si O O O O O Si O Si Si O O Si O O O Si Si Si O O Si O O O O O O O O O O Si Si O O Si O O O Hf Hf O O O O Hf Hf O O Hf O O O Hf Hf O Hf O O O O O O Hf Hf Hf O Hf Hf O O O O O O O O O Hf Hf Hf O O O O Hf Hf O O O Hf O O Hf O Hf Hf O Hf O O O O Hf O O O O O Sm Sm O O Sm O O Sm O O O Rb Sm O O Rb Sm", "tags": "000111001000100001110011001000101100001100001110000111111100111110111110122111221122221221111121112222111211111111122221222222111121212122122222111111111111111111", "positions_angstrom": [[5.39, 8.342, 5.702], [2.246, 3.444, 5.785], [2.34, 6.485, 7.769], [2.127, 6.287, 11.426], [8.947, 5.512, 10.377], [7.166, 7.909, 11.961], [1.194, 2.421, 5.068], [0.856, 8.887, 6.284], [7.53, 4.982, 9.872], [4.861, 2.137, 6.4], [2.404, 6.354, 6.14], [0.125, 1.775, 7.393], [9.602, 9.866, 10.359], [1.341, 10.381, 5.846], [5.27, 7.155, 8.017], [6.27, 3.005, 6.412], [5.158, 4.375, 8.26], [4.245, 3.186, 10.439], [1.837, 1.006, 10.94], [4.636, 7.093, 12.239], [3.773, 2.955, 5.493], [7.704, 4.504, 8.296], [8.785, 10.368, 12.986], [4.362, 3.522, 13.217], [3.962, 6.274, 5.772], [1.108, 8.76, 7.881], [2.42, 7.324, 10.152], [6.443, 4.4, 7.265], [5.823, 9.786, 6.315], [7.312, 9.922, 5.726], [7.19, 10.274, 10.396], [1.628, 7.661, 5.545], [4.409, 5.271, 13.015], [7.073, 2.219, 10.846], [0.986, 2.712, 8.373], [5.941, 8.342, 8.873], [6.418, 5.698, 6.273], [5.719, 9.681, 7.944], [2.256, 10.033, 10.577], [1.862, 7.339, 12.599], [4.353, 1.982, 7.951], [0.433, 1.247, 5.889], [5.031, 0.62, 5.842], [8.786, 10.09, 6.279], [9.456, 0.428, 11.655], [5.287, 8.653, 10.319], [3.224, 5.184, 11.862], [1.553, 7.498, 8.783], [9.752, 8.802, 6.016], [9.444, 0.815, 5.427], [1.853, 4.984, 5.45], [4.381, 2.515, 11.925], [10.425, 5.311, 9.796], [6.12, 6.658, 11.777], [0.477, 1.025, 11.88], [3.081, 1.519, 11.978], [6.399, 9.276, 11.419], [6.406, 2.127, 9.359], [0.121, 3.906, 9.02], [8.699, 10.322, 7.894], [7.595, 8.241, 9.009], [6.402, 6.097, 10.262], [5.896, 1.868, 11.934], [0.155, 6.69, 8.995], [1.638, 1.948, 9.637], [2.088, 3.343, 7.384], [0.871, 5.324, 11.099], [8.355, 9.667, 9.338], [5.005, 2.931, 9.054], [7.237, 3.825, 10.941], [8.584, 1.738, 11.138], [5.295, 6.881, 6.415], [9.582, 4.458, 19.062], [8.421, 0.887, 23.88], [8.093, 9.637, 22.066], [5.54, 6.207, 19.767], [3.973, 9.818, 15.888], [1.459, 7.874, 20.247], [10.862, 0.892, 23.829], [5.565, 9.643, 21.87], [0.174, 5.988, 15.128], [2.845, 4.412, 18.614], [1.731, 4.387, 22.355], [3.17, 4.386, 23.882], [5.612, 7.891, 23.828], [9.567, 6.137, 23.455], [8.709, 3.973, 16.399], [8.421, 4.387, 23.884], [2.844, 2.637, 22.067], [10.598, 2.679, 19.77], [7.774, 0.721, 18.122], [4.197, 0.884, 19.937], [7.354, 4.313, 17.718], [6.753, 0.884, 20.234], [3.171, 0.886, 23.881], [1.289, 2.683, 18.231], [6.105, 5.376, 12.812], [1.405, 0.959, 20.214], [8.093, 2.638, 22.068], [4.316, 6.136, 23.456], [4.317, 9.635, 23.455], [6.981, 4.388, 22.356], [1.302, 6.17, 18.258], [10.505, 6.244, 19.795], [10.598, 9.587, 19.77], [2.843, 9.637, 22.067], [4.261, 4.364, 20.049], [6.649, 7.884, 20.31], [9.512, 0.86, 19.232], [1.43, 4.358, 20.233], [5.585, 9.888, 12.615], [6.768, 4.372, 20.07], [6.715, 2.43, 18.156], [5.859, 4.334, 16.361], [5.386, 2.6, 19.79], [1.73, 0.887, 22.356], [9.567, 2.637, 23.457], [10.862, 4.392, 23.825], [10.816, 2.644, 21.871], [9.554, 7.931, 19.415], [8.422, 7.887, 23.881], [1.731, 7.887, 22.353], [9.566, 9.637, 23.456], [3.171, 7.885, 23.879], [10.815, 9.646, 21.869], [10.815, 6.146, 21.87], [5.446, 9.608, 19.745], [6.637, 9.688, 18.168], [1.396, 9.623, 18.284], [2.763, 7.928, 18.541], [2.843, 6.135, 22.067], [2.725, 0.92, 18.492], [6.981, 7.887, 22.355], [3.945, 9.705, 18.08], [6.98, 0.886, 22.355], [4.189, 7.946, 19.924], [8.094, 6.136, 22.069], [10.862, 7.892, 23.826], [3.981, 6.128, 18.282], [4.316, 2.636, 23.457], [5.566, 2.643, 21.873], [5.611, 4.391, 23.828], [5.612, 0.888, 23.827], [5.565, 6.146, 21.871], [5.644, 8.633, 15.452], [7.003, 10.224, 14.626], [0.28, 4.621, 16.754], [3.94, 5.763, 14.472], [3.18, 7.852, 16.524], [5.188, 6.564, 16.321], [2.58, 4.346, 16.534], [2.814, 0.972, 16.447], [4.217, 2.891, 15.805], [6.687, 6.201, 18.054], [8.33, 0.496, 16.276], [3.96, 2.683, 18.189], [0.381, 0.465, 15.057], [2.01, 7.015, 14.804], [2.768, 9.349, 14.347], [5.206, 0.846, 15.26], [8.8, 4.694, 13.5], [3.398, 9.089, 12.204]]}, "notes_on_the_results": {"known_limit": "Where our DFT code holds a lanthanide's 4f shell in the core, it uses pslibrary's PAW files with an added f projector. That projector was set by agreement with VASP, so a repeat in VASP isn't wholly independent. "}, "run_times": ["melt and quench of 2 cells with the learned potential PET-MAD, 64 runs (162 atoms): 2,104 to 6,999 s each on 4 vCPUs (AMD EPYC, Intel Xeon).", "r²SCAN relaxation in our DFT code, 127 runs (162 atoms): 196 to 1,359 s each on 16 vCPUs (AMD EPYC, Intel Xeon).", "HSE06 single point in our DFT code, 4 runs (162 atoms): 490 to 1,117 s each on 16 vCPUs (AMD EPYC, Intel Xeon)."]}